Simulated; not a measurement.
{"material": "amorphous SiO₂/largely crystalline HfO₂ with an oxide layer of 50% Sc and 50% Sr", "family": "dipole layers between amorphous silica and largely crystalline hafnia", "design": {"dopant": "Sr", "codopant": "Sc", "share": 50}, "added_cations_1e14_per_cm2": {"Sc": 3.63, "Sr": 3.63}, "method": "Learned potentials made this structure. NEP89 quenched the two films, and PET-MAD relaxed them, and then, with every mass set to 25 u, melted the middle of the stack at 5000 K, held it at 3200 K for 4.5 ps, cooled it to 1400 K in 9 ps and then to 100 K, and relaxed it. r²SCAN at 500 eV (PAW, Γ point, dipole correction) then relaxed it for up to 12 steps, towards 0.12 eV/Å. Atoms tagged 0 stayed where the potentials put them, and those tagged 2 moved as one body. The undoped stacks' and crystalline oxides' values were calculated beforehand in the DFT code, with the same PAW files. A threshold shift is the vacuum step of a blank, which is the same stack with a layer of HfO₂, less this stack's.", "check_against_measurements": "This method missed its check: for six elements, differences between mean shifts were 0.32 V off, where 0.25 was allowed and predicting no change gives 0.44. That supports a large change's direction, and not its size. The other quantities are unchecked. Measured with Sc alone, in other stacks: −0.05 V for a whole film of its oxide, with fixed charge taken out (Adachi et al., ECS Transactions 11(4), 157, 2007). Measured with Sr alone, in other stacks: the most negative of five caps of unknown dose (Kirsch et al., Applied Physics Letters, 2008), whose shifts were 0.25 to 0.6 V in size (Sivasubramani et al., VLSI Symposium 2007).", "limits": "There is no silicon channel, gate metal or fixed charge, and the layer was put at the interface by hand. The potentials have no explicit long-range electrostatics. PET-MAD's energies favour large dipoles more than r²SCAN's do, so it probably exaggerates differences between layers. The slab's free faces can set its gap. The melt's height is fixed by an assumed volume for each oxide, which the added thickness mostly repeats.", "note": "This is one small glass. Its step scatters from glass to glass by 0.6 to 1.2 V, depending on the layer, so only the mean of many is a prediction. A state's shares are as the DFT code divides it among the atoms, and another division would give other shares.", "zero_of_the_shifts": "The blank only adds HfO₂ to HfO₂, which should shift nothing, yet its vacuum step lies 0.26 ± 0.05 V from that of the stack with no layer, for an unknown cause. So the zero of these shifts is unsure by about that much, and those from the blank were mostly more negative than the measured ones.", "threshold_shift_of_all_cells_V": {"mean": -0.715, "standard_error": 0.079, "cells": 128, "mean_from_the_stack_with_no_layer": -0.45}, "r2SCAN": {"vacuum_step_hafnia_less_silica_eV": -0.061, "slab_gap_eV": 3.864, "highest_filled_state_shares": {"O": 0.96, "Si": 0.0, "Hf": 0.04, "Sc": 0.0, "Sr": 0.0}, "lowest_empty_state_shares": {"O": 0.67, "Si": 0.22, "Hf": 0.02, "Sc": 0.04, "Sr": 0.05}, "threshold_shift_V": -1.8, "largest_force_left_eV_per_angstrom": 0.094, "dopants": {"Sc": {"effective_coordination_number": 4.18, "oxygen_bond_angstrom": 2.022, "share_of_its_oxygens_on_Si": 0.53, "share_of_its_oxygens_on_Hf": 0.47}, "Sr": {"effective_coordination_number": 5.02, "oxygen_bond_angstrom": 2.526, "share_of_its_oxygens_on_Si": 0.6, "share_of_its_oxygens_on_Hf": 0.6}}, "Si_O_Si_bridges": 40, "oxygens_on_one_Si": 16, "O_O_bonds": 0}, "structure_from_the_learned_potentials": {"cell_angstrom": [10.5, 10.5, 29.0], "elements": "O O O O Si O Si O O O O O Si O O Si Si Si O Si Si O O O Si O Si O O Si O O O Si O O O O O Si Si O O Si O O O O O Si Si O O O O O O Si Si O Si O O O Si Si O O Si O O Si O Hf Hf O O O O O O O O O O O O Hf O O Hf Hf O O O Hf Hf O O Hf O Hf Hf O Hf Hf Hf Hf O O Hf O Hf O O O O O O O O O O Hf O O O O Hf Hf Hf Hf O O O O Hf O Hf O O Hf O O Sc O Sr Sc Sc Sr O O O O O Sr O O O Sc Sr O", "tags": "010011110010000101000110111100010010000011101100100010111111000110101101212112222211122112221222111211121121112222121111211121222112122222212111111111111111111111", "positions_angstrom": [[7.958, 3.794, 7.71], [5.958, 8.572, 10.214], [5.118, 6.359, 5.41], [9.864, 5.05, 6.159], [2.915, 9.644, 9.636], [0.651, 2.928, 9.803], [2.363, 6.251, 14.395], [4.885, 10.272, 11.976], [9.252, 0.925, 7.862], [0.346, 1.408, 5.729], [1.574, 5.07, 15.284], [6.62, 9.999, 7.724], [1.799, 3.466, 8.673], [5.679, 4.941, 7.499], [5.818, 0.955, 5.551], [7.782, 6.746, 11.953], [1.825, 1.175, 6.406], [6.081, 5.676, 16.708], [1.164, 7.209, 6.617], [4.845, 2.131, 6.102], [5.746, 4.946, 5.866], [5.958, 3.733, 9.756], [0.109, 1.842, 12.109], [1.703, 10.051, 6.412], [0.01, 1.58, 10.528], [3.964, 5.739, 13.992], [4.788, 8.746, 11.372], [4.305, 5.017, 11.452], [5.318, 7.782, 7.74], [0.31, 5.913, 7.191], [3.46, 8.271, 6.065], [6.535, 5.76, 12.479], [8.858, 8.914, 8.891], [5.643, 9.071, 8.673], [0.068, 7.652, 10.507], [2.117, 8.838, 8.49], [7.311, 4.863, 5.402], [4.976, 3.59, 5.35], [1.847, 2.175, 7.694], [2.095, 8.552, 6.892], [9.349, 7.441, 9.508], [7.556, 8.184, 12.663], [8.863, 1.005, 10.359], [9.296, 1.217, 6.232], [4.509, 2.155, 18.041], [3.218, 3.739, 9.423], [4.357, 10.012, 8.991], [9.771, 6.56, 8.216], [8.102, 6.738, 10.344], [6.4, 3.652, 8.183], [5.002, 7.804, 6.14], [8.697, 2.614, 5.656], [9.149, 6.294, 12.756], [8.28, 0.032, 5.683], [2.713, 0.518, 10.516], [1.543, 6.281, 13.003], [2.385, 7.685, 15.158], [9.372, 10.457, 9.135], [3.701, 0.955, 11.77], [4.808, 7.614, 12.526], [6.719, 10.214, 6.087], [3.318, 1.574, 5.828], [5.481, 2.404, 7.612], [10.452, 9.534, 13.001], [0.514, 1.37, 16.268], [8.514, 4.124, 6.214], [3.283, 8.525, 10.773], [6.064, 8.851, 5.462], [4.478, 3.71, 10.474], [6.571, 6.72, 15.579], [1.253, 4.799, 7.924], [4.899, 5.971, 12.627], [6.429, 2.406, 21.826], [6.161, 9.321, 19.277], [7.894, 2.403, 23.219], [5.321, 7.546, 20.007], [9.69, 3.679, 17.409], [1.176, 5.906, 21.83], [1.176, 9.41, 21.826], [1.179, 2.409, 21.836], [9.152, 9.419, 21.629], [3.94, 7.66, 23.585], [5.709, 0.701, 20.078], [9.578, 5.984, 18.438], [7.911, 9.277, 15.116], [6.746, 4.151, 23.648], [3.903, 9.42, 21.63], [0.842, 8.523, 16.549], [2.826, 1.048, 13.083], [3.938, 4.158, 23.596], [5.316, 7.654, 22.12], [7.899, 5.903, 23.218], [1.789, 1.909, 17.108], [1.501, 7.658, 23.638], [9.154, 2.407, 21.637], [5.31, 0.656, 22.118], [4.239, 5.907, 19.308], [0.844, 10.38, 15.588], [7.852, 3.794, 19.758], [0.06, 0.659, 22.121], [3.841, 0.048, 15.916], [9.477, 9.375, 19.436], [10.3, 5.45, 16.509], [6.752, 7.654, 23.644], [1.046, 5.929, 19.369], [3.315, 0.551, 17.606], [7.899, 9.408, 23.215], [8.026, 3.134, 16.185], [6.284, 9.446, 17.3], [2.684, 7.149, 19.736], [2.648, 5.906, 23.215], [6.426, 9.405, 21.83], [2.647, 2.407, 23.224], [9.186, 4.158, 23.592], [0.103, 4.098, 19.995], [1.495, 0.656, 23.648], [10.306, 0.73, 19.969], [0.238, 7.806, 20.054], [6.83, 5.829, 18.125], [5.215, 4.256, 19.984], [9.186, 0.655, 23.594], [7.446, 2.175, 17.892], [2.609, 4.799, 18.803], [8.055, 5.932, 19.647], [6.743, 0.656, 23.644], [7.89, 7.976, 19.7], [3.937, 0.659, 23.592], [1.498, 4.16, 23.65], [0.064, 7.659, 22.116], [9.422, 2.604, 19.218], [7.988, 10.437, 16.775], [0.062, 4.155, 22.124], [9.537, 9.073, 17.41], [9.153, 5.909, 21.632], [9.191, 7.66, 23.586], [3.906, 5.904, 21.632], [2.648, 9.411, 23.214], [3.904, 2.411, 21.638], [5.311, 4.152, 22.124], [1.186, 6.72, 17.47], [6.427, 5.902, 21.833], [6.026, 2.506, 19.298], [10.007, 7.221, 15.488], [4.09, 9.66, 18.871], [8.188, 7.421, 14.642], [4.536, 5.987, 17.191], [3.364, 3.812, 16.639], [2.508, 9.027, 19.887], [0.238, 7.685, 12.422], [0.015, 4.151, 13.298], [8.955, 4.69, 15.167], [0.293, 2.19, 14.866], [7.898, 10.458, 18.962], [7.771, 1.439, 15.227], [9.7, 1.233, 17.208], [4.813, 8.511, 15.501], [1.676, 9.596, 18.106], [4.428, 2.358, 11.379], [6.235, 4.136, 16.187], [0.987, 0.627, 13.602], [8.095, 0.058, 13.052], [0.428, 0.184, 9.684]]}, "structure_after_r2SCAN": {"cell_angstrom": [10.5, 10.5, 29.0], "elements": "O O O O Si O Si O O O O O Si O O Si Si Si O Si Si O O O Si O Si O O Si O O O Si O O O O O Si Si O O Si O O O O O Si Si O O O O O O Si Si O Si O O O Si Si O O Si O O Si O Hf Hf O O O O O O O O O O O O Hf O O Hf Hf O O O Hf Hf O O Hf O Hf Hf O Hf Hf Hf Hf O O Hf O Hf O O O O O O O O O O Hf O O O O Hf Hf Hf Hf O O O O Hf O Hf O O Hf O O Sc O Sr Sc Sc Sr O O O O O Sr O O O Sc Sr O", "tags": "010011110010000101000110111100010010000011101100100010111111000110101101212112222211122112221222111211121121112222121111211121222112122222212111111111111111111111", "positions_angstrom": [[7.958, 3.794, 7.71], [6.055, 8.543, 10.151], [5.118, 6.359, 5.41], [9.864, 5.05, 6.159], [2.956, 9.534, 9.673], [0.71, 2.907, 9.839], [2.967, 6.076, 14.324], [4.957, 10.118, 11.928], [9.252, 0.925, 7.862], [0.346, 1.408, 5.729], [2.273, 4.877, 15.228], [6.62, 9.999, 7.724], [1.799, 3.466, 8.673], [5.679, 4.941, 7.499], [5.818, 0.955, 5.551], [8.139, 6.653, 12.007], [1.825, 1.175, 6.406], [7.02, 5.432, 16.606], [1.164, 7.209, 6.617], [4.845, 2.131, 6.102], [5.746, 4.946, 5.866], [6.035, 3.693, 9.741], [0.299, 1.65, 12.113], [1.703, 10.051, 6.412], [0.104, 1.515, 10.53], [4.54, 5.522, 13.973], [4.911, 8.6, 11.332], [4.518, 4.871, 11.45], [5.318, 7.782, 7.74], [0.31, 5.913, 7.191], [3.46, 8.271, 6.065], [6.909, 5.588, 12.376], [8.858, 8.914, 8.891], [5.643, 9.071, 8.673], [0.26, 7.692, 10.382], [2.117, 8.838, 8.49], [7.311, 4.863, 5.402], [4.976, 3.59, 5.35], [1.847, 2.175, 7.694], [2.095, 8.552, 6.892], [9.453, 7.473, 9.507], [7.886, 8.034, 12.786], [8.954, 0.971, 10.385], [9.296, 1.217, 6.232], [5.4, 1.977, 17.951], [3.24, 3.746, 9.407], [4.357, 10.012, 8.991], [9.771, 6.56, 8.216], [8.287, 6.743, 10.383], [6.4, 3.652, 8.183], [5.002, 7.804, 6.14], [8.697, 2.614, 5.656], [9.603, 6.218, 12.66], [8.28, 0.032, 5.683], [2.701, 0.315, 10.662], [2.096, 6.128, 12.953], [3.116, 7.517, 15.043], [9.408, 10.45, 9.128], [3.848, 0.84, 11.746], [5.094, 7.415, 12.386], [6.719, 10.214, 6.087], [3.318, 1.574, 5.828], [5.481, 2.404, 7.612], [10.95, 9.276, 12.925], [1.367, 1.201, 16.209], [8.514, 4.124, 6.214], [3.399, 8.348, 10.722], [6.064, 8.851, 5.462], [4.543, 3.621, 10.415], [7.388, 6.49, 15.449], [1.253, 4.799, 7.924], [5.299, 5.796, 12.539], [7.479, 2.183, 21.726], [7.122, 9.103, 19.214], [8.943, 2.181, 23.119], [6.361, 7.278, 19.893], [10.549, 3.484, 17.336], [2.225, 5.684, 21.73], [2.226, 9.188, 21.726], [2.228, 2.187, 21.736], [10.201, 9.197, 21.528], [4.99, 7.437, 23.485], [6.64, 0.487, 19.97], [10.537, 5.761, 18.492], [8.828, 9.126, 15.09], [7.796, 3.929, 23.548], [4.953, 9.198, 21.53], [1.695, 8.342, 16.455], [3.127, 1.126, 13.116], [4.988, 3.935, 23.496], [6.366, 7.432, 22.02], [8.948, 5.68, 23.118], [2.724, 1.71, 16.914], [2.551, 7.436, 23.538], [10.204, 2.184, 21.537], [6.36, 0.434, 22.018], [5.183, 5.684, 19.267], [1.61, 10.216, 15.474], [8.84, 3.541, 19.654], [1.11, 0.437, 22.021], [4.83, -0.175, 15.807], [10.436, 9.163, 19.373], [11.083, 5.299, 16.506], [7.801, 7.432, 23.544], [2.01, 5.737, 19.289], [4.252, 0.357, 17.47], [8.948, 9.185, 23.115], [8.912, 2.919, 16.116], [7.261, 9.167, 17.256], [3.67, 6.957, 19.663], [3.698, 5.684, 23.115], [7.475, 9.183, 21.73], [3.696, 2.185, 23.124], [10.236, 3.936, 23.492], [1.146, 3.845, 19.898], [2.544, 0.434, 23.547], [11.346, 0.489, 19.889], [1.278, 7.647, 19.952], [7.929, 5.59, 17.918], [6.255, 4.074, 19.877], [10.235, 0.433, 23.493], [8.287, 1.879, 17.747], [3.57, 4.605, 18.712], [8.926, 5.707, 19.605], [7.793, 0.434, 23.544], [8.882, 7.75, 19.649], [4.986, 0.437, 23.492], [2.547, 3.938, 23.55], [1.113, 7.437, 22.016], [10.435, 2.394, 19.172], [8.899, 10.256, 16.754], [1.112, 3.933, 22.024], [10.435, 8.87, 17.35], [10.203, 5.686, 21.532], [10.24, 7.438, 23.486], [4.955, 5.682, 21.532], [3.697, 9.188, 23.114], [4.953, 2.189, 21.538], [6.36, 3.93, 22.023], [2.067, 6.529, 17.383], [7.477, 5.68, 21.733], [6.947, 2.276, 19.178], [10.826, 7.036, 15.431], [5.046, 9.432, 18.723], [8.999, 7.278, 14.613], [5.512, 5.799, 17.163], [4.241, 3.665, 16.536], [3.451, 8.842, 19.768], [0.781, 7.508, 12.245], [0.655, 3.976, 13.291], [9.728, 4.561, 15.136], [0.923, 2.041, 14.87], [8.848, 10.251, 18.939], [8.673, 1.235, 15.151], [10.642, 1.028, 17.254], [5.569, 8.144, 15.674], [2.641, 9.39, 17.94], [4.519, 2.191, 11.161], [7.085, 3.888, 16.097], [1.345, 0.457, 13.548], [8.551, -0.131, 13.087], [0.487, 0.177, 9.592]]}, "run_times": ["melt and quench of 2 cells with the learned potential PET-MAD, 64 runs (162 atoms): 1,805 to 4,701 s each on 4 vCPUs (AMD EPYC, Intel Xeon).", "r²SCAN relaxation, 128 runs (162 atoms): 118 to 1,779 s each on 16 vCPUs (AMD EPYC, Intel Xeon).", "HSE06 single point, 4 runs (162 atoms): 430 to 992 s each on 16 vCPUs (AMD EPYC, Intel Xeon)."]}